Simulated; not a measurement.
{"film": "amorphous Ga–Zn oxide (Ga:Zn = 2:1)", "defect": "two H in an oxygen vacancy", "method": "Plane-wave PAW DFT in VASP 6.6.1, with the potentials In_d, Ga_d_GW, Zn, O and H, at 450 eV, in a periodic amorphous cell of about 72 metal atoms, made self-consistent at the one k-point (¼, ¼, ¼). Each run begins with a rough one in PBEsol, which in a charged cell gives a BRMIX warning, as it starts from neutral atoms. Every run is a single point at a structure that r²SCAN relaxed in our DFT code, in a cell that a learned potential had quenched. A defect's structure is a minimum from a search about one site. It needn't be the lowest there, nor its charge the stable one. The cell has one defect for about 100 O, and a uniform background cancels any charge. Its O are matched to the perfect film's by the least movement, which also names any vacant site, and a distance from the defect is from the nearest of that site and its H. r²SCAN and LAK are meta-GGAs, and HSE06 is a screened hybrid. A quadrupole coupling, as NMR sees it, is C_Q = eQV_zz/h, where V_zz is the largest principal value in size of the electric field gradient at the nucleus, with the atoms at rest and no spin. η is that tensor's asymmetry, from 0 to 1, and near 1 the sign of C_Q means little. Q is 2.85783 for ²H, −25.58 for ¹⁷O, 772 for ¹¹⁵In, 107 for ⁷¹Ga and 122 for ⁶⁷Zn, in mb (Pyykkö, Mol. Phys. 116, 1328, 2018), the last good to 8%. The cores are frozen, so their polarisation is left out. The atoms described are any H, any hydroxyl's O, the nearest metal to any H on metal and, where electrons are trapped, the nearby metal or pair of metals whose spheres gain most s electrons in r²SCAN. Beside an H, those must also match the metals that hold the electrons in our DFT code. If that leaves no O or no metal, the most changed one is added, which is that within 4 Å whose 1s level the defect moves most, up or down. In, Ga and Zn count as bonded to O within 2.65, 2.35 and 2.5 Å, and to H within 2.45, 2.2 and 2.25, and H to O within 1.3.", "film's_making": "The film is modelled by 8 cubic, periodic and stoichiometric cells of 168 atoms, with no surface and no hydrogen of their own. A learned potential cooled each from a melt, at 10 K/ps from 1,900 to 700 K, at no pressure. r²SCAN relaxed the cells to zero pressure, though a cube keeps a shear stress of about 1 GPa, and aged them: it put a vacancy (neutral, and +2) or a proton at each O, or a hydride beside each metal atom, relaxed, undid that and relaxed again, and kept any form that was over 0.04 eV lower with no O–O or metal–metal bond. A wider search can still find lower ones. A sputtered or ALD film isn't made so, and its structure may differ.", "known_errors": "Against PySCF's r²SCAN with all electrons in 11 small molecules, the gradients at In, Ga and Zn were on average 10 to 12% too small with the usual potentials, and 2 to 4% with semicore ones, which free the next s and p shells. With either they were about 4% too small at O, and 3% too large at H. In four cells of amorphous InGaZnO₄, semicore potentials raised In's by 10%, Ga's by 9% and Zn's by 4%. No value here is corrected for that. In five defects' cells with the usual potentials, a cutoff of 600 eV or four k-points moved an element's in r²SCAN by under 1% on average. No larger cell was tried, and no second code has repeated a film.", "lab_check": "Against seven measured couplings of Zn, Ga and O in crystalline oxides and hydroxides, r²SCAN's median miss was 20%, which misses our bar of 15%, LAK's 20% and HSE06's 18%. r²SCAN's were 20 to 26% too small at three Ga, 43% at the one Zn, and up to 17% too large at three O. With semicore potentials, which we tried afterwards, its median miss was 18%. We found none at In or H, or in a film.", "series": "Quadrupole couplings: pairs of H in oxygen vacancies in amorphous Ga–Zn oxide (Ga:Zn = 2:1)", "cell": {"name": "cell 3, site 93", "atoms_with_no_defect": "Ga48 Zn24 O96", "side_Å": 12.69, "film's_density_g/cm³": 5.08}, "charge": "+2", "hydrogen_is": "one H on metal and a hydroxyl", "metals_about_the_vacant_site_in_the_perfect_film": "Ga2Zn2", "atoms_within_4_Å_of_the_defect_or_described_below,_by_their_numbers_in_this_cell,_xyz_in_Å": "the vacant site: 0.57 0.22 -0.49; H 167: 0.00 0.00 0.00; H 168: 0.60 2.81 -1.46; O 117: 0.58 2.49 -0.51; Ga 40: -0.81 1.26 -0.49; O 104: 0.96 3.17 -2.98; Zn 60: 0.00 -1.28 1.23; Ga 21: 0.99 -1.31 -2.15; O 110: 0.24 -2.24 -0.76; O 142: 0.64 0.29 -2.93; Zn 71: 2.14 4.50 -2.38; Zn 59: 2.47 1.77 -0.16; O 92: 2.47 0.42 1.30; O 141: -1.75 1.56 -2.04; O 90: -2.20 1.46 0.79; O 121: -2.45 -1.15 -0.53; O 113: -0.31 -0.01 2.77; Zn 69: 2.09 1.61 -3.51; O 129: 3.32 1.47 -1.90; O 145: 2.84 -1.40 -1.88; O 106: 2.83 3.60 0.61; Ga 19: -0.06 3.95 -4.32; Ga 28: -0.96 0.87 -3.57; O 93: 1.66 -2.44 1.47; O 152: 1.22 6.07 -1.63; Zn 65: -1.62 -2.98 -0.50; Ga 13: -3.37 -0.14 0.64; O 157: 0.57 2.50 2.32; Ga 36: 1.44 4.00 1.70; O 130: -1.31 -2.67 1.83; Zn 56: -2.68 3.17 -2.66; O 135: -1.64 4.53 -3.58; Ga 27: -1.13 1.71 2.93; Ga 39: 1.81 1.19 2.89; Ga 17: 3.15 -1.27 1.57; O 73: 0.18 5.24 1.25; O 149: 3.97 4.44 -2.05; O 83: -0.95 2.18 -4.88; Ga 15: 0.13 -6.30 -0.21; Zn 49: -2.86 -1.26 -2.40; Ga 38: 1.46 -3.66 0.06", "nuclei": [{"nucleus": "²H of atom 167", "is": "an H on metal", "neighbours_(and_how_many_O_each_metal_has)": "Ga at 1.58 Å (3 O), Zn at 1.78 Å (4 O); nearest O at 2.38 and 2.61 Å", "C_Q_MHz": {"r²SCAN": 0.093, "LAK": 0.096, "HSE06": 0.095}, "η": {"r²SCAN": 0.18, "LAK": 0.18, "HSE06": 0.19}}, {"nucleus": "²H of atom 168", "is": "a hydroxyl's H", "neighbours_(and_how_many_O_each_metal_has)": "nearest O at 1.005 and 1.60 Å; its O has Ga at 1.86 Å (3 O), Zn at 2.05 Å (4 O)", "C_Q_MHz": {"r²SCAN": 0.179, "LAK": 0.176, "HSE06": 0.179}, "η": {"r²SCAN": 0.12, "LAK": 0.12, "HSE06": 0.12}}, {"nucleus": "¹⁷O of atom 117", "is": "a hydroxyl's O", "neighbours_(and_how_many_O_each_metal_has)": "Ga at 1.86 Å (3 O), Zn at 2.05 Å (4 O); H at 1.005 Å", "from_the_defect_Å": 1.01, "in_the_perfect_film": "Ga at 1.85 Å (4 O), Ga at 1.98 Å (5 O), Zn at 2.15 Å (4 O), Zn at 2.23 Å (5 O)", "moved_from_there_Å": 0.56, "in_the_perfect_film_in_r²SCAN": {"C_Q_MHz": -3.97, "η": 0.4}, "C_Q_MHz": {"r²SCAN": 4.52, "LAK": 4.4, "HSE06": 4.66}, "η": {"r²SCAN": 0.71, "LAK": 0.84, "HSE06": 0.7}}, {"nucleus": "⁷¹Ga of atom 40", "is": "the nearest metal to an H on metal", "neighbours": "O at 1.83, 1.86 and 1.90 Å; H at 1.58 Å; nearest metal Ga at 3.10 Å", "from_the_defect_Å": 1.58, "in_the_perfect_film": "O at 1.82, 1.85, 1.85 and 1.96 Å; nearest metal Zn at 2.90 Å", "moved_from_there_Å": 0.5, "in_the_perfect_film_in_r²SCAN": {"C_Q_MHz": 18.1, "η": 0.81}, "C_Q_MHz": {"r²SCAN": 21.8, "LAK": 21.7, "HSE06": 22.2}, "η": {"r²SCAN": 0.88, "LAK": 0.9, "HSE06": 0.89}}], "other_atoms_within_4_Å": {"columns": "the atom (and its neighbours), its distance from the defect in Å, C_Q in MHz in the perfect film in r²SCAN, the same here in r²SCAN, LAK and HSE06, and η here in r²SCAN", "rows": ["O 104 (GaZn2) 1.60 4.14 -2.97 -2.81 -3.08 0.78", "Zn 60 (4 O and 1 H, was 5 O) 1.78 18.2 11.9 12.2 12.0 0.56", "Ga 21 (4 O, was 5 O) 2.30 -13.5 -15.1 -15.3 -15.8 0.72", "O 110 (Ga2Zn2) 2.38 2.91 -3.72 -3.53 -3.87 0.74", "O 142 (Ga2Zn, was Ga2Zn2) 2.45 3.86 5.29 4.99 5.42 0.60", "Zn 71 (4 O) 2.46 21.0 47.9 48.7 48.4 0.48", "Zn 59 (4 O, was 5 O) 2.46 -12.7 13.1 13.7 13.5 0.54", "O 92 (Ga2Zn) 2.61 5.92 5.90 5.57 6.05 0.26", "O 141 (Ga2Zn) 2.72 4.90 4.81 4.50 5.00 0.66", "O 90 (Ga3) 2.76 3.37 2.59 2.51 2.66 0.17", "O 121 (GaZn2) 2.76 -4.50 -4.58 -4.34 -4.74 0.89", "O 113 (Ga2Zn) 2.78 5.65 4.71 4.52 4.82 0.29", "Zn 69 (4 O) 2.81 19.3 -21.8 -22.0 -22.9 0.54", "O 129 (GaZn3) 3.07 -1.59 -1.91 -1.81 -1.99 0.57", "O 145 (Ga3) 3.11 3.75 3.92 3.64 4.06 0.94", "O 106 (Ga2Zn) 3.15 4.43 4.78 4.47 4.97 0.61", "Ga 19 (5 O) 3.15 15.5 15.7 16.0 16.4 0.37", "Ga 28 (4 O) 3.26 -10.1 -8.7 -8.7 -9.0 0.58", "O 93 (Ga2Zn2) 3.29 -2.60 -2.39 -2.31 -2.49 0.56", "O 152 (Ga2Zn) 3.32 5.57 5.65 5.38 5.81 0.57", "Zn 65 (6 O) 3.43 19.4 18.6 19.1 18.8 0.61", "Ga 13 (4 O) 3.44 20.4 22.3 22.6 23.2 0.72", "O 157 (Ga3) 3.46 6.40 6.41 6.06 6.59 0.36", "Ga 36 (4 O, was 5 O) 3.48 -18.8 19.2 19.4 19.8 0.72", "O 130 (Ga2Zn2) 3.49 3.40 3.49 3.31 3.66 0.11", "Zn 56 (4 O) 3.51 -11.8 -12.1 -12.2 -12.4 0.58", "O 135 (GaZn2) 3.53 4.13 4.30 3.91 4.51 0.69", "Ga 27 (4 O) 3.57 21.0 -19.2 -19.5 -19.9 0.83", "Ga 39 (4 O) 3.61 -10.3 -14.4 -14.6 -15.0 0.26", "Ga 17 (4 O) 3.62 -13.1 -14.1 -14.1 -14.8 0.81", "O 73 (Ga3) 3.66 5.63 5.80 5.43 6.01 0.08", "O 149 (GaZn2) 3.79 4.82 4.30 3.95 4.46 0.25", "O 83 (Ga3Zn) 3.81 3.62 3.88 3.74 3.99 0.37", "Ga 15 (4 O) 3.82 -14.5 -12.1 -12.3 -12.7 0.56", "Zn 49 (4 O) 3.93 18.3 20.5 20.8 20.8 0.61", "Ga 38 (5 O) 3.94 -17.2 -19.4 -19.7 -20.3 0.63"]}, "run_times": ["r²SCAN ground state, with core levels and field gradients, in VASP, 2 runs (168 to 169 atoms): 657 to 660 s each on 16 vCPUs (AMD EPYC, Intel Xeon).", "LAK ground state, with core levels and field gradients, in VASP (169 atoms): 601 s on 16 vCPUs (Intel Xeon).", "HSE06 ground state, with core levels and field gradients, in VASP (169 atoms): 3,231 s on 16 vCPUs (AMD EPYC)."]}